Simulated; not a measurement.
{"formula": "VO2", "space_group": "P-1", "property": "electric field gradients and quadrupole couplings", "method": {"name": "r²SCAN+U (U = 1 eV on V)", "program": "dft", "known_error": "In our tests on 74 crystals, none a known magnet or with a U, 83 quadrupole couplings lay typically 10% from the measured ones, but small ones can be far off, and in four salts with nearly degenerate d orbitals Fe's Mössbauer splittings were mostly 1.6 to 3 times too large."}, "notes": ["The gradients are for atoms at rest. Vzz is the tensor's principal value of largest size. A coupling is the size of eQVzz/h, for the isotope's tabulated quadrupole moment Q (Stone, IAEA, INDC(NDS)-0833, 2021). A site's number counts its element's sites in the structure's order.", "The gradients are those of the magnetic state, whose order, uneven filling of the orbitals or slight distortion can give a site a gradient or an asymmetry that the structure's symmetry forbids. Where it makes a site's atoms differ, the largest is given. An NQR line leaves out the hyperfine field of that order, which would split it.", "The remaining notes are on the crystal's structure and ground state.", "r²SCAN+U can choose the wrong magnetic order, or give one to a crystal that really has none.", "A U can give moments to a compound with one d electron that really has none, as it does the metal SrVO₃, and VO₂, whose ions really pair."], "caution": "Some of these results are doubtful; see the notes after them.", "structure": {"cell": {"a": 5.208, "b": 5.362, "c": 7.161, "alpha": 81.48, "beta": 69.97, "gamma": 63.04}, "sites": [["V", "1a", 0, 0, 0], ["V", "2i", 0.2098, 0.5049, 0.6192], ["V", "2i", 0.4094, 0.0164, 0.2268], ["O", "2i", 0.0603, 0.7401, 0.8109], ["O", "2i", 0.1911, 0.1804, 0.777], ["O", "2i", 0.2229, 0.2995, 0.3925], ["O", "2i", 0.3792, 0.7168, 0.4096], ["O", "2i", 0.3921, 0.8261, 0.0184]], "relaxed_in": "r²SCAN+U (U = 1 eV on V)", "starting_structure": "a calculated one from the Alexandria database"}, "values": {"sites": {"V1": {"Vzz_1e21_V_per_m2": 2.89, "asymmetry": 0.51, "Vzz_axis": "at 14° to its shortest bond (to O)", "isotope": "51V", "quadrupole_coupling_size_MHz": 3.63, "highest_NQR_line_MHz": 0.757}, "V2": {"Vzz_1e21_V_per_m2": 5.57, "asymmetry": 0.02, "Vzz_axis": "towards a neighbouring O", "isotope": "51V", "quadrupole_coupling_size_MHz": 7.0, "highest_NQR_line_MHz": 1.5}, "V3": {"Vzz_1e21_V_per_m2": 3.78, "asymmetry": 0.78, "Vzz_axis": "at 25° to its shortest bond (to O)", "isotope": "51V", "quadrupole_coupling_size_MHz": 4.76, "highest_NQR_line_MHz": 0.952}, "O1": {"Vzz_1e21_V_per_m2": 2.34, "asymmetry": 0.98, "isotope": "17O", "quadrupole_coupling_size_MHz": 1.45, "highest_NQR_line_MHz": 0.385}, "O2": {"Vzz_1e21_V_per_m2": -3.14, "asymmetry": 0.2, "isotope": "17O", "quadrupole_coupling_size_MHz": 1.94, "highest_NQR_line_MHz": 0.579}, "O3": {"Vzz_1e21_V_per_m2": 2.43, "asymmetry": 0.47, "isotope": "17O", "quadrupole_coupling_size_MHz": 1.51, "highest_NQR_line_MHz": 0.435}, "O4": {"Vzz_1e21_V_per_m2": 2.64, "asymmetry": 0.91, "isotope": "17O", "quadrupole_coupling_size_MHz": 1.64, "highest_NQR_line_MHz": 0.439}, "O5": {"Vzz_1e21_V_per_m2": -2.25, "asymmetry": 0.65, "isotope": "17O", "quadrupole_coupling_size_MHz": 1.39, "highest_NQR_line_MHz": 0.391}}}, "ground_state": {"method": "r²SCAN+U", "program": "dft", "energy_above_hull_meV_per_atom": 51, "magnetic_order": "ferromagnetic"}, "notes_on_the_results": {"notes": ["By Löwdin's projections, V1's d orbitals hold 3.10 electrons, and dxy + dx²−y² − (dxz + dyz)/2 − dz² is +0.47, with z along the axis of Vzz; V2's d orbitals hold 3.18 electrons, and dxy + dx²−y² − (dxz + dyz)/2 − dz² is +0.47, with z along the axis of Vzz; V3's d orbitals hold 3.20 electrons, and dxy + dx²−y² − (dxz + dyz)/2 − dz² is +0.38, with z along the axis of Vzz. These counts move charge from anions to cations, so they compare only between sites with like neighbours, and to about 0.03 electron. A positive imbalance makes Vzz more positive, but uneven p orbitals, which aren't counted, often outweigh it.", "Where the asymmetry is near 1, Vzz's sign and axis say little.", "The remaining notes are on the crystal's structure and ground state.", "The crystal lies 51 meV per atom above another structure of this formula, one from our own calculations in space group P2_1/c.", "Another structure of this formula, a measured one (COD 3000344) in space group P2_1/c, lies 42 meV per atom below the crystal.", "The electrons with a U may settle in several states, and this is the lowest that a search found in this cell."]}, "run_times": {"this_property": ["r²SCAN+U single point with electric field gradients (15 atoms, 256 k-points, spin-polarised): 41 s on 16 vCPUs (AMD EPYC).", "r²SCAN+U single point (15 atoms, 256 k-points, spin-polarised): 45 s on 16 vCPUs (AMD EPYC).", "Together these used 23 vCPU-minutes."]}}